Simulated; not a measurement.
{"formula": "Sm3DyHo4", "space_group": "Pmn2_1", "property": "vacancy", "of": {"defect": "Sm vacancy", "site": ["Sm", "2a", 0, 0.1276, 0], "charge": 0}, "method": {"name": "r²SCAN supercell, relaxed in a fixed cell", "program": "our DFT code", "known_error": "In 25 pure metals the vacancy's energy was 0.3 eV from the measured one on average and up to 1.1 eV off; no alloy or metallic compound was checked, and of magnetic compounds only two oxides, whose O vacancies were 0.3 and 0.9 eV too high."}, "notes": ["It is in a ferromagnetic supercell of 48 atoms that repeats every 9.6 Å.", "An element's sites are numbered in the order in which the structure lists them.", "The remaining notes are on the crystal's structure and ground state.", "Sm, Dy and Ho are calculated as trivalent, with their 4f electrons held in the core, so those moments and levels are left out. Their PAW files are pslibrary's, regenerated with an added f projector that was set by agreement with VASP."], "caution": "Some of these results are doubtful; see the notes after them.", "structure": {"cell": {"a": 11.573, "b": 7.259, "c": 6.284}, "sites": [["Sm", "2a", 0, 0.1276, 0], ["Sm", "4b", 0.2493, 0.1277, 0.3383], ["Dy", "2a", 0, 0.871, 0.5016], ["Ho", "2a", 0, 0.3782, 0.5069], ["Ho", "2a", 0, 0.6219, 0.0046], ["Ho", "4b", 0.2487, 0.622, 0.3358]], "relaxed_in": "r²SCAN", "starting_structure": "a calculated one from the Alexandria database"}, "values": {"formation_energy_with_its_atom_put_in_its_element_eV": 2.0, "the_same_with_no_atom_moved_eV": 2.1, "element_as": "rhombohedral Sm (space group R-3m, with weak antiferromagnetic 5d moments in r²SCAN; another order or stacking of that metal may lie slightly lower)", "change_of_net_moment_without_4f_moments_muB": -2.3}, "ground_state": {"method": "r²SCAN", "program": "our DFT code", "energy_above_hull_meV_per_atom": null, "magnetic_order_without_4f_moments": "ferromagnetic", "kind_of_order_is_decided_in_this_method": false}, "notes_on_the_results": {"notes": ["Of the sites that DFT relaxed, the cheapest is Sm1.", "Relaxing moves the nearest atoms: 6 Ho by between 0.04 Å inwards and 0.07 Å outwards; 4 Sm by 0.10 Å inwards; 2 Dy by 0.08 Å outwards on average.", "A learned potential (PET-OMat) gave DFT its first guesses, and found no other low minimum by pushing the atoms around this vacancy. Also relaxed: Sm2, 0.02 eV higher (its largest move is Ho's 0.13 Å).", "The 4f electrons of Sm, Dy and Ho are held in the core, so their moments are left out, and their number can't change beside a vacancy.", "The crystal lies above a mixture that has elemental Sm, so Sm's chemical potential in it may be above the element's, which would raise the energy by as much.", "The remaining notes are on the crystal's structure and ground state.", "The magnetic order is undecided, since the lowest states are too close to rank with confidence. DFT often gives a metal weak moments, outside its 4f shells, that the real one lacks, so this one's may not be real. In the real crystal, ordered 4f spins can induce such weak moments, and set their order.", "Its lanthanide's own metal may have a lower magnetic order or stacking than we have counted, which could raise the energy above the hull slightly."]}, "run_times": {"this_property": ["The learned potential PET-OMat, relaxations of a supercell with a vacancy (47 atoms, 2 defect positions): 30 s on 16 vCPUs (AMD EPYC).", "Our DFT code, r²SCAN relaxation in a fixed cell, 3 runs (12 k-points, spin-polarised): from 2.2 min (48 atoms, 4 steps) to 4.8 min (47 atoms, 5 steps) on 16 vCPUs (AMD EPYC), summing to 10 min.", "Our DFT code, r²SCAN single point, 5 runs (spin-polarised): from 3.4 min (47 atoms, 12 k-points) to 26 min (47 atoms, 90 k-points) on 16 vCPUs (AMD EPYC), summing to 63 min.", "Our DFT code, r²SCAN single point (16 atoms, 36 k-points, spin-polarised): 5.2 min on 4 vCPUs (Intel Xeon).", "Together these used 20 vCPU-hours.", "Its runs, timed or not, include those on the perfect crystal, but not any shared ones behind its element's energy."]}}